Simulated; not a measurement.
{"series": "desorption of a radical, as the reaction changes (crystal: AlN; face: (0001)-2×2 with N adatoms; cover of the other sites: H; other atom's group: H)", "what_changes": "the reaction", "about": "These values are gathered from the members' own records, and the series may have further members that aren't given here. A pair of members is compared in the methods that have both. The methods disagree on it if two put it in opposite orders, each by more than any stated margin, and it's otherwise too close to tell if one is within that margin. Signs are counted likewise. A percentage is null where the mean size is within the margin. Agreement between methods doesn't show that they're right.", "quantities": [{"quantity": "the desorption energy, in eV", "methods_and_checks": ["Plane-wave PAW DFT on slabs in the DFT code, with no zero-point terms. A learned potential proposed the structures, r²SCAN+rVV10 converged them, and any other method is a single point on those. Too few measurements were found to check this sort of step. Against the measured barrier to methyl's desorption from GaAs(001), whose face and coverage needn't be ours, r²SCAN+rVV10 was 0.37 eV too low (19% of its size). On the same structures the error was 0.26 eV (13%) in HSE06-D3(BJ), 0.36 eV (18%) in rev-vdW-DF2, 0.74 eV (38%) in RPBE. RPBE has no dispersion term, so can put a state that dispersion binds, as it does a large adsorbed molecule, far too high. The methods' agreement is therefore also counted without it."], "members": [{"member": "Cl* → Cl(g), at a surface Al atom", "r²SCAN+rVV10": 5.66, "HSE06-D3(BJ)": 5.73, "rev-vdW-DF2": 5.5, "RPBE": 5.02, "ωB97M-V": 5.95}, {"member": "C₂H₅* → C₂H₅(g), at a surface N adatom", "r²SCAN+rVV10": 3.86, "HSE06-D3(BJ)": 4.2, "rev-vdW-DF2": 4.09, "RPBE": 3.46, "ωB97M-V": 4.32}, {"member": "H* → H(g), at a surface N adatom", "r²SCAN+rVV10": 5.09, "HSE06-D3(BJ)": 5.18, "rev-vdW-DF2": 5.19, "RPBE": 4.92, "ωB97M-V": 5.34}], "agreement": {"margin": 0.03, "all methods but RPBE": {"on_each_member's_sign": {"agree": 3, "disagree": 0}, "on_each_pair's_order": {"agree": 3, "disagree": 0}}, "all methods": {"on_each_member's_sign": {"agree": 3, "disagree": 0}, "on_each_pair's_order": {"agree": 3, "disagree": 0}}, "HSE06-D3(BJ) against r²SCAN+rVV10": {"on_each_member's_sign": {"agree": 3, "disagree": 0}, "on_each_pair's_order": {"agree": 3, "disagree": 0}, "mean_difference": 0.167, "mean_absolute_difference_as_percent_of_the_mean_size": 3.4, "mean_absolute_difference_in_changes_between_members_as_percent_of_their_mean_size": 15.0}, "rev-vdW-DF2 against r²SCAN+rVV10": {"on_each_member's_sign": {"agree": 3, "disagree": 0}, "on_each_pair's_order": {"agree": 3, "disagree": 0}, "mean_difference": 0.0567, "mean_absolute_difference_as_percent_of_the_mean_size": 3.4, "mean_absolute_difference_in_changes_between_members_as_percent_of_their_mean_size": 21.7}, "ωB97M-V against r²SCAN+rVV10": {"on_each_member's_sign": {"agree": 3, "disagree": 0}, "on_each_pair's_order": {"agree": 3, "disagree": 0}, "mean_difference": 0.333, "mean_absolute_difference_as_percent_of_the_mean_size": 6.8, "mean_absolute_difference_in_changes_between_members_as_percent_of_their_mean_size": 11.7}, "RPBE against r²SCAN+rVV10": {"on_each_member's_sign": {"agree": 3, "disagree": 0}, "on_each_pair's_order": {"agree": 3, "disagree": 0}, "mean_difference": -0.403, "mean_absolute_difference_as_percent_of_the_mean_size": 8.3, "mean_absolute_difference_in_changes_between_members_as_percent_of_their_mean_size": 26.1}}}]}